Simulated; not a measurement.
{"formula": "BiInO3", "space_group": "Pna2_1", "property": "point defect", "of": {"defect": "interstitial H"}, "method": {"name": "DD-RSH-CAM supercell at one k-point, with the atoms held where r²SCAN left them after a search in PBEsol, and corrected for its size", "program": "VASP 6.6.1, with our DFT code for the band gap and the permittivities, and pydefect 0.10.1 for the correction", "known_error": "Hydrogen's levels were 0.13 eV from measured ones on average in eight semiconductors, though in wide gaps it came out deep where a shallow state is also seen."}, "notes": ["Charges from +1 to −1 were calculated, in a supercell of 80 atoms whose images lie 11.2 Å apart. There, at one mean-value k-point, away from Γ, VASP relaxed eleven defect structures with PBEsol, and then, with r²SCAN, the best at each charge that the defect held. A relaxation stops, often at its first step in the second functional, once it is predicted to gain under 4 meV more in the first or 8 meV in the second, and that gain is counted. One that runs out of steps may have up to 50 meV left. The size correction (after Kumagai and Oba) uses a static permittivity of 18 to 79 by axis.", "VASP then ran DD-RSH-CAM on four of the defect's structures and on the perfect cell, with the atoms held. Those are the states that were stable in r²SCAN or might become so, and the hybrid hasn't tested any other charge. The valence-band top is the perfect cell's highest level, moved by r²SCAN's step from its k-point to the true top, and the gap of 4.8 eV is DD-RSH-CAM's by our DFT code. These values leave out spin–orbit coupling, which narrows the ground state's gap by 0.41 eV. DD-RSH-CAM's share of exact exchange falls from 100% at short range to 18% at long range, which is the inverse of the crystal's electronic permittivity, and is half way between at 0.4 Å.", "Only its likeliest places were calculated, so a lower one may have been missed. Only the nearest neighbours are listed, so longer bonds may be left out.", "In our tests on nine oxides of Zn, Cd or main-group metals, DD-RSH-CAM's gap was always wider than the measured one, by 0.7 eV on average. So this gap may be too wide, and levels may lie nearer one edge or both than is given.", "The remaining notes are on the crystal's structure and ground state.", "With spin–orbit coupling a gap in r²SCAN is usually too narrow, so it needn't be nearer the real one than the gap without."], "structure": {"cell": {"a": 5.965, "b": 5.624, "c": 8.436}, "sites": [["Bi", "4a", 0.062, 0.0049, 0], ["In", "4a", 0.0023, 0.5023, 0.2208], ["O", "4a", 0.0457, 0.611, 0.4619], ["O", "4a", 0.1671, 0.163, 0.2254], ["O", "4a", 0.2045, 0.197, 0.6427]], "relaxed_in": "r²SCAN", "starting_structure": "a calculated one from the Materials Project"}, "values": {"host_band_gap_eV": 4.8, "stable_charges": [1, -1], "transition_levels": [{"charges": "+1/-1", "above_valence_band_eV": 3.65, "below_conduction_band_eV": 1.15}]}, "ground_state": {"method": "r²SCAN", "program": "our DFT code", "energy_above_hull_meV_per_atom": 29, "magnetic_order": "none"}, "notes_on_the_results": {"notes": ["As the Fermi level rises through the gap, the defect's charge goes from +1 to −1. (+1/−1) lies 3.65 eV above the valence-band top and 1.15 eV below the conduction-band bottom. It takes more than one electron at once (negative U), and there the charge 0 lies 0.43 eV higher.", "Counting from the valence-band top, the study from r²SCAN's energies, in HSE06's gap of 4.2 eV, has (+1/−1) at 3.05 eV. That puts (+1/−1) 1.13 eV below HSE06's conduction-band bottom.", "At a charge of +1, it has 1 O at 1.01 Å. At a charge of −1, it has 1 Bi at 1.88 Å.", "The remaining notes are on the crystal's structure and ground state.", "Without spin–orbit coupling, a wide gap in r²SCAN of an oxide of Bi is typically within about 10% of the measured edge of absorption."]}, "run_times": {"this_property": ["Our DFT code, r²SCAN DFPT permittivity and Born charges with their ground state (20 atoms, 36 k-points, further k-points of its own for the field's response): 14 s on 16 vCPUs (AMD EPYC).", "Our DFT code, RPA@r²SCAN dielectric matrix at one q-point with its ground state (20 atoms, 2 k-points, 1,181 empty bands, 150 eV screening cutoff): 26 s on 16 vCPUs (AMD EPYC).", "Our DFT code, DD-RSH-CAM single point (20 atoms, 24 k-points): 61 s on 16 vCPUs (AMD EPYC).", "Our DFT code, DD-RSH-CAM's screened stand-in single point with band energies (20 atoms, 24 k-points, bands at 7 k-points): 2.5 min on 16 vCPUs (AMD EPYC).", "Our DFT code, r²SCAN single point (20 atoms, 36 k-points): 16 s on 4 vCPUs (AMD EPYC).", "Our DFT code, HSE06 single point with band energies (20 atoms, 24 k-points, bands at 7 k-points): 2.0 min on 16 vCPUs (AMD EPYC).", "Our DFT code, r²SCAN single point with band energies (20 atoms, 64 k-points, bands at 4 k-points): 19 s on 4 vCPUs (AMD EPYC).", "Our DFT code, r²SCAN DFPT Γ-point phonons, permittivity and Born charges with their ground state (20 atoms, 36 k-points, further k-points of its own for the field's response): 62 s on 16 vCPUs (AMD EPYC).", "pydefect, finite-size charge corrections, 21 runs: 2 to 3 s each on 4 vCPUs, summing to 46 s.", "Its runs, timed or not, include those on the perfect crystal, and the semilocal search for the defect's structures."]}}